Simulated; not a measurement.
{"formula": "CaBiCuS3", "space_group": "P2_1/m", "property": "Seebeck coefficient against doping and temperature", "of": {"carriers": "electrons"}, "method": {"name": "Boltzmann equation at a constant relaxation time, on HSE06's bands with spin–orbit coupling, as our own script fitted them to its levels and r²SCAN's", "program": "The DFT code and BoltzTraP2 26.3.1", "known_error": "In our tests on 16 doped crystals with gaps under 1 eV in r²SCAN, it missed 66 measured coefficients by 20 μV/K in the median, and nine in ten by under 70. Our checks add no k-points between the lines that a note describes, so a value can occasionally be off by several times what they show, above all where many bands cross near an edge, as in a supercell."}, "notes": ["Each mass is that of one parabolic band with as many electrons and the same conductivity or Seebeck coefficient. Those are of the electrons alone, and count the undoped crystal's own among them.", "While one sign of carrier conducts, the coefficient depends on how the relaxation time changes with energy, and not on its length. The second set of values has scattering in proportion to the density of states, which in doped crystals missed measurements by more, nearly always falling short, and sometimes had the wrong sign.", "The highest power factor is sought among the dopings of 10¹⁷ to 10²¹ per cm³ that give the coefficient the carriers' own sign, and leave the Fermi level within 0.5 eV of the gap.", "Doping only moves the Fermi level in the static crystal's bands, which is crude at 10²¹ per cm³. Phonon drag and polarons are left out, and whether the crystal can be so doped or so heated isn't calculated.", "The remaining notes are on the crystal's structure and ground state.", "r²SCAN puts Cu's and Ag's filled d levels too high, so such a compound's gap is typically 0.6 to 1.1 eV too narrow, and can close.", "With spin–orbit coupling a gap in r²SCAN is usually too narrow, so it needn't be nearer the real one than the gap without."], "caution": "Some of these results are doubtful; see the notes after them.", "structure": {"cell": {"a": 8.256, "b": 3.881, "c": 8.512, "beta": 101.06}, "sites": [["Ca", "2e", 0.1717, 0.25, 0.2329], ["Bi", "2e", 0.6644, 0.25, 0.1734], ["Cu", "2e", 0.0818, 0.25, 0.5799], ["S", "2e", 0.099, 0.25, 0.8647], ["S", "2e", 0.5873, 0.25, 0.8367], ["S", "2e", 0.789, 0.25, 0.5041]], "relaxed_in": "r²SCAN", "starting_structure": "a calculated one from the Alexandria database"}, "values": {"net_doping_per_cm3": [1e+18, 1e+19, 1e+20, 1e+21], "seebeck_coefficient_microvolt_per_K": {"300 K": [-504, -307, -122, -23], "600 K": [-579, -381, -189, -50], "900 K": [-606, -430, -236, -76]}, "seebeck_coefficient_with_scattering_by_density_of_states_microvolt_per_K": {"300 K": [-468, -272, -93, 35], "600 K": [-538, -340, -146, 9], "900 K": [-569, -382, -186, -20]}, "seebeck_coefficient_by_axis_microvolt_per_K": {"best conducting": {"300 K": [-506, -309, -124, -21], "600 K": [-580, -383, -190, -44], "900 K": [-596, -428, -234, -66]}, "second": {"300 K": [-500, -303, -116, -26], "600 K": [-573, -375, -182, -65], "900 K": [-626, -430, -238, -100]}, "third": {"300 K": [-500, -303, -128, -44], "600 K": [-608, -411, -226, -70], "900 K": [-655, -466, -272, -91]}}, "conductivity_over_relaxation_time_1e18_per_ohm_m_s": {"300 K": [0.043, 0.43, 4.0, 18], "600 K": [0.035, 0.35, 3.2, 17], "900 K": [0.028, 0.27, 2.5, 15]}, "conductivity_over_relaxation_time_by_axis_1e18_per_ohm_m_s": {"best conducting": {"300 K": [0.092, 0.91, 8.5, 39], "600 K": [0.076, 0.75, 7.0, 36], "900 K": [0.061, 0.58, 5.5, 32]}, "second": {"300 K": [0.035, 0.35, 3.1, 12], "600 K": [0.027, 0.27, 2.5, 12], "900 K": [0.021, 0.21, 1.9, 12]}, "third": {"300 K": [0.0033, 0.032, 0.29, 2.7], "600 K": [0.0029, 0.029, 0.28, 2.4], "900 K": [0.0027, 0.026, 0.26, 2.1]}}, "undoped_seebeck_coefficient_microvolt_per_K": {"600 K": -275, "900 K": -151}, "undoped_seebeck_coefficient_with_scattering_by_density_of_states_microvolt_per_K": {"600 K": -692, "900 K": -383}, "undoped_seebeck_coefficient_by_axis_microvolt_per_K": {"best conducting": {"600 K": -91, "900 K": -24}, "second": {"600 K": -1105, "900 K": -758}, "third": {"600 K": -947, "900 K": -526}}, "undoped_conductivity_over_relaxation_time_1e18_per_ohm_m_s": {"600 K": 9.3e-05, "900 K": 0.0065}, "undoped_conductivity_over_relaxation_time_by_axis_1e18_per_ohm_m_s": {"best conducting": {"600 K": 0.00023, "900 K": 0.016}, "second": {"600 K": 4.6e-05, "900 K": 0.0031}, "third": {"600 K": 5.3e-06, "900 K": 0.00046}}, "undoped_carriers_of_each_sign_per_cm3": {"600 K": 1700000000000000.0, "900 K": 1.5e+17}, "fermi_level_above_the_conduction_band_bottom_eV": {"300 K": [-0.09, -0.03, 0.05, 0.26], "600 K": [-0.24, -0.12, 0.02, 0.24], "900 K": [-0.41, -0.23, -0.04, 0.22]}, "conductivity_mass_in_electron_masses": {"300 K": [0.65, 0.65, 0.71, 1.6], "600 K": [0.8, 0.81, 0.87, 1.7], "900 K": [1.0, 1.0, 1.1, 1.9]}, "seebeck_mass_in_electron_masses": {"300 K": [1.1, 1.1, 0.99, 0.77], "600 K": [0.97, 0.97, 0.94, 0.85], "900 K": [0.95, 0.95, 0.94, 0.87]}, "highest_power_factor_over_relaxation_time_1e10_W_per_m_K2_s": {"300 K": 6.4, "600 K": 12, "900 K": 16}, "doping_at_that_power_factor_per_cm3": {"300 K": 6e+19, "600 K": 1e+20, "900 K": 2e+20}, "seebeck_coefficient_at_that_power_factor_microvolt_per_K": {"300 K": -165, "600 K": -174, "900 K": -178}, "gap_of_these_bands_eV": 1.22}, "ground_state": {"method": "r²SCAN", "program": "dft", "energy_above_hull_meV_per_atom": 57, "magnetic_order": "none"}, "notes_on_the_results": {"notes": ["The bands are r²SCAN's, corrected by a fit to HSE06's own levels at 38 k-points. Near the edges the fit misses a point that is left out of it by about 4 meV, on average.", "The bands have a gap of 1.22 eV, against a gap of 0.59 eV in r²SCAN with spin–orbit coupling.", "Within 0.3 eV of their bottom, the conduction bands have minima at the zone-boundary point k = (0.5, 0, −0.5) (one valley). Here k is in the reciprocal axes of the conventional cell. Valleys with a barrier of under 15 meV between them count as one. Where two bands cross, the interpolation can make the crossing look like a valley.", "The sums count the calculated bands' states within 1.2 eV of the band edges, with BoltzTraP2's limit on the Fermi function's argument (fd._FD_XMAX) set to 60. For the second set, our script finds the mean squared velocity at each energy in bins of 0.005 meV, on up to eight randomly shifted k-meshes.", "BoltzTraP2 interpolated the bands from 557 k-points that symmetry leaves distinct, and misses further points near the edges by about 1 meV. The crystal's lattice planes lie up to 8.4 Å apart, so each k-point near a band edge was put on a line of 12 across the zone, at right angles to those planes. As a check, the sums were repeated with lines of half as many, and with a Fourier series that is smoother from one line to the next, each time with other random shifts. That changes the given tables of Seebeck coefficients and conductivities by 2% or less, with a coefficient's size taken as at least 86 μV/K and at most 500.", "The undoped crystal's own electrons and holes change the coefficient by 10 μV/K or more up to 10¹⁸ per cm³ at 900 K, and the second set's often at heavier doping and lower temperature too. Those values hang on the gap, and on giving electrons and holes the same relaxation time.", "The undoped values hang on the gap, and the coefficient above all on the assumption that electrons and holes have the same relaxation time. At 600 K they hold only for a perfect crystal, since a real one's defects can outnumber so few carriers. At 300 K so few carriers cross the gap that they aren't given.", "The values without an axis are for grains of all orientations side by side. In so low a symmetry the axes are the conductivity's principal ones, which are found anew at each doping and temperature. It can conduct under 5% as well along the third as it does at best, so the coefficient there is of little use, and a few carriers of the other sign can set it."]}, "run_times": {"this_property": ["r²SCAN+SOC single point with band energies, 7 runs (12 atoms, 36 k-points): from 11 s (bands at 13 k-points) to 72 s (bands at 107 k-points) on 16 vCPUs, summing to 4.1 min.", "Gaussian-process model of a hybrid's correction to the bands, 3 runs: 1 to 2 s each on 4 vCPUs (AMD EPYC), summing to 5 s.", "HSE06+SOC single point with band energies, 2 runs (12 atoms, 18 k-points, light settings): 2.5 min (bands at 12 k-points) and 6.1 min (bands at 18 k-points) on 16 vCPUs (Intel Xeon).", "r²SCAN+SOC single point with band energies, 2 runs (12 atoms, 36 k-points): 73 s (bands at 108 k-points) and 88 s (bands at 109 k-points) on 16 vCPUs (Intel Xeon).", "BoltzTraP2, band interpolation and Boltzmann transport, 3 runs (12 atoms, 8 bands): from 10 s (557 irreducible k-points) to 14 s (400 irreducible k-points) on 4 vCPUs (AMD EPYC), summing to 36 s.", "BoltzTraP2, band interpolation and search for valleys (12 atoms, 8 bands, 346 irreducible k-points): 3 s on 4 vCPUs (AMD EPYC).", "Together these used 4.1 vCPU-hours."]}}